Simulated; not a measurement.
{"formula": "K2MgO2", "space_group": "Ibam", "property": "effective masses", "method": {"name": "r²SCAN without spin–orbit coupling or phonons, as the bare bands' conductivity masses, averaged over each edge's carriers at 300 K", "program": "The DFT code and BoltzTraP2 26.3.1", "known_error": "In our tests against HSE06 with spin–orbit coupling, r²SCAN's mean masses were 8% off for the electrons of 12 semiconductors and 13% off for the holes of nine, which were mostly too light."}, "notes": ["A carrier's mass is the harmonic mean over directions.", "The distance to the next band is the least at one k-point, among the states within 0.1 eV of the edge.", "Coordinates of k are in the reciprocal axes of the conventional cell.", "The remaining notes are on the crystal's structure and ground state.", "The gap in r²SCAN is typically 20 to 30% too narrow, by our tests."], "values": {"electron_mass_mₑ": 0.41, "electron_masses_by_direction_mₑ": {"along c": 0.38, "along a": 0.41, "along b": 0.46}, "electron_density_of_states_mass_mₑ": 0.41, "effective_density_of_conduction_states_at_300_K_per_cm3": 6.5e+18, "conduction_bottom_at": "Γ", "distance_to_the_next_conduction_band_eV": 2.89, "hole_mass_mₑ": 2.7, "hole_masses_by_direction_mₑ": {"along b": 1.9, "along c": 2.4, "along a": 6.1}, "hole_density_of_states_mass_mₑ": 2.8, "effective_density_of_valence_states_at_300_K_per_cm3": 1.2e+20, "valence_top_at": "zone-boundary point k = (0, 1, 0)", "distance_to_the_next_valence_band_eV": 0.3}, "structure": {"cell": {"a": 5.972, "b": 10.416, "c": 5.413}, "sites": [["K", "8j", 0.1266, 0.3454, 0], ["Mg", "4a", 0, 0, 0.25], ["O", "8j", 0.1807, 0.0946, 0]], "relaxed_in": "r²SCAN", "starting_structure": "a calculated one from the Materials Project"}, "ground_state": {"method": "r²SCAN", "program": "dft", "energy_above_hull_meV_per_atom": 11, "magnetic_order": "none"}, "notes_on_the_results": {"notes": ["The remaining notes are on the crystal's structure and ground state.", "The crystal's relaxation began in space group Pbcn with 20 atoms in the primitive cell, and ended within 0.03 Å of the higher symmetry of space group Ibam."]}, "run_times": {"this_property": ["r²SCAN single point with band energies, 3 runs (10 atoms, 72 k-points): from 15 s (bands at 41 k-points) to 20 s (bands at 110 k-points) on 4 vCPUs (Intel Xeon), summing to 51 s.", "r²SCAN single point with band energies, 3 runs (10 atoms, 72 k-points): from 7 s to 16 s (both of those: bands at 320 k-points) on 16 vCPUs (Intel Xeon), summing to 33 s.", "BoltzTraP2, band interpolation and Boltzmann transport (10 atoms, 5 bands, 361 irreducible k-points): 22 s on 4 vCPUs (AMD EPYC).", "Together these used 14 vCPU-minutes."]}}